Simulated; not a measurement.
{"formula": "HfTiP2", "space_group": "P6_3mc", "property": "relaxed structure and formation energy", "method": {"name": "r²SCAN", "program": "dft", "known_error": "On compounds other than oxides and halides in our tests, it missed measured formation enthalpies by 0.06 eV per atom and volumes by 1.6% on average. Its competing phases and elements may have used any of our builds. Put on one zero, their energies agreed within 0.13 meV per atom in nine of ten, but about one magnetic run in fifty ended in another state."}, "notes": ["A learned potential took the relaxation's first steps, and DFT finished it. No distortion of lower symmetry was looked for, except any that an order of spins or orbitals brings, so the crystal may be unstable against one.", "The values with spin–orbit coupling rest on a further run, with no atom moved. All the others leave it out.", "The hull is built from a list of measured and predicted phases of these elements, in the same method. Most of those were relaxed by a learned potential and then loosely by DFT, which in a few left the potential's cell as it was.", "In our tests the cohesive energies of 22 transition metals missed by 0.4 eV per atom on average, and a compound carries its elements' errors in proportion.", "The states at the Fermi level are averaged over about 0.1 eV.", "A label such as P1 counts that element's sites, in the structure's order.", "The formation energy is relative to hcp Hf, ω-Ti (lower in r²SCAN than its usual form) and black P (measured enthalpies usually start from red P or else from white P, which lies higher).", "Our list of phases has no other structure of this formula, so none was compared."], "structure": {"cell": {"a": 3.591, "c": 12.001}, "sites": [["Hf", "2b", "1/3", "2/3", 0], ["Ti", "2b", "1/3", "2/3", 0.2673], ["P", "2a", 0, 0, 0.3757], ["P", "2b", "1/3", "2/3", 0.6382]], "relaxed_in": "r²SCAN", "before_relaxation": {"source": "a calculated one from the Open Quantum Materials Database", "space_group": "P6_3mc", "cell": {"a": 3.588, "c": 12.026}, "sites": [["Hf", "2b", "1/3", "2/3", 0], ["Ti", "2b", "1/3", "2/3", 0.2673], ["P", "2a", 0, 0, 0.3752], ["P", "2b", "1/3", "2/3", 0.639]]}}, "values": {"formation_energy_eV_per_atom": -1.371, "energy_above_hull_meV_per_atom": 5, "cohesive_energy_eV_per_atom": 5.83, "band_gap_eV": 0.0, "states_at_fermi_level_per_eV_per_atom": 0.34, "unenhanced_sommerfeld_coefficient_mJ_per_K2_per_mol_of_atoms": 0.79, "density_g_per_cm3": 7.15, "volume_Å3_per_atom": 16.75, "magnetic_order": "none", "formation_energy_with_spin_orbit_eV_per_atom": -1.37, "band_gap_with_spin_orbit_eV": 0.0, "states_at_fermi_level_with_spin_orbit_per_eV_per_atom": 0.33, "dimensions_of_bonding": 3, "is_polar": true, "nearest_neighbours_Å": {"Ti–P": 2.45, "Hf–P": 2.55}, "neighbours": {"Hf": "6 P (3 at 2.55 and 3 at 2.65 Å), 4 Ti (1 at 3.21 and 3 at 3.48 Å) and 6 Hf at 3.59 Å [HfP₆ octahedron, angles 85 to 93°]", "Ti": "6 P (3 at 2.45 and 3 at 2.59 Å) and 4 Hf (1 at 3.21 and 3 at 3.48 Å) [TiP₆ octahedron, angles 88 to 94°]", "P1": "3 Ti at 2.45 Å and 3 Hf at 2.55 Å", "P2": "3 Ti at 2.59 Å and 3 Hf at 2.65 Å"}, "shortest_distances_of_other_pairs_Å": {"Ti–Ti": 3.59}, "lowest_mixture_of_other_formulas": [{"formula": "HfP", "space_group": "P6_3/mmc", "share_of_atoms": 0.5, "formation_energy_eV_per_atom": -1.437, "structure_is_from": "the Materials Project"}, {"formula": "TiP", "space_group": "P6_3/mmc", "share_of_atoms": 0.5, "formation_energy_eV_per_atom": -1.314, "structure_is_from": "the Materials Project"}], "energy_above_that_mixture_meV_per_atom": 5}, "notes_on_the_results": {"notes": ["Through its 6 P, Hf shares a face with 1 Ti, edges with 6 Hf and 3 Ti, and corners with 9 Ti. Through its 6 P, Ti shares a face with 1 Hf, edges with 3 Hf and 6 Ti, and corners with 9 Hf.", "The relaxed crystal is itself among the listed phases, one from OQMD.", "No lower state came from starting with parallel or opposed spins."]}, "run_times": {"relaxation_and_ground_state": ["The learned potential PET-MAD, first guess at the structure, which DFT may not use (8 atoms): 12 s on 4 vCPUs (AMD EPYC).", "r²SCAN single point, 8 runs (8 atoms): from 10 s (300 k-points, light settings) to 23 s (300 k-points, spin-polarised, light settings) on 4 vCPUs (AMD EPYC), summing to 1.9 min.", "r²SCAN single point, 3 runs (16 atoms, spin-polarised, light settings): from 13 s (200 k-points) to 19 s (150 k-points) on 16 vCPUs (AMD EPYC), summing to 48 s.", "r²SCAN relaxation (8 atoms, 484 k-points, 5 steps): 21 s on 4 vCPUs (AMD EPYC).", "r²SCAN single point with band energies (8 atoms, 484 k-points, bands at 148 k-points): 23 s on 4 vCPUs (AMD EPYC).", "r²SCAN single point with density of states (8 atoms, 192 k-points, 1,536-point k-mesh for the density of states): 15 s on 4 vCPUs (AMD EPYC).", "r²SCAN+SOC single point with density of states (8 atoms, 192 k-points, 1,536-point k-mesh for the density of states): 26 s on 16 vCPUs (AMD EPYC).", "Together these used 32 vCPU-minutes."]}}